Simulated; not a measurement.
{"formula": "PdF2", "space_group": "P3_121", "property": "electric field gradients and quadrupole couplings", "method": {"name": "r²SCAN", "program": "dft", "known_error": "In our tests on 74 crystals, 83 quadrupole couplings of various elements lay typically 10% from the measured ones, and within 25% four times in five, though small ones can be far off."}, "notes": ["The gradients are for atoms at rest. Vzz is the tensor's principal value of largest size."], "caution": "Some of these results are doubtful; see the notes after them.", "values": {"sites": {"Pd": {"Vzz_1e21_V_per_m2": null}, "F": {"Vzz_1e21_V_per_m2": 15.7, "asymmetry": 0.88, "Vzz_axis": "at 27° to its shortest bond (to Pd)"}}}, "structure": {"cell": {"a": 4.474, "c": 7.897}, "sites": [["Pd", "3a", 0.4397, 0, "1/3"], ["F", "6c", 0.2045, 0.5332, 0.4368]], "relaxed_in": "r²SCAN", "starting_structure": "a calculated one from the Open Quantum Materials Database"}, "ground_state": {"method": "r²SCAN", "program": "dft", "energy_above_hull_meV_per_atom": 83, "magnetic_order": "none"}, "notes_on_the_results": {"notes": ["In 10²¹ V/m², Vzz comes out as −30.5 (asymmetry 0.07) at Pd. That isn't given as a value, since it's what is left of large parts that cancel, on which our codes have disagreed.", "By Löwdin's projections, F's p orbital along the axis of Vzz holds 1.71 electrons, and the two across it 1.92 each on average. These counts move charge from anions to cations, so they compare only between sites with like neighbours, and to about 0.03 electron. In our tests such counts followed large changes of a gradient, but not always those of about 10%.", "Where the asymmetry is near 1, Vzz's sign and axis say little.", "The remaining notes are on the crystal's structure and ground state.", "The crystal lies 83 meV per atom above another structure of this formula, a measured one (COD 1008246) in space group Pa-3.", "Another structure of this formula, a measured one (COD 2310524) in space group P4_2/mnm, lies 81 meV per atom below the crystal.", "In our tests on compounds of Rh, Ir, Pd, Pt or Au with oxygen or a halogen, so narrow a gap in r²SCAN was typically 45 to 65% narrower than HSE06's, which may itself be too wide."]}, "run_times": {"this_property": ["r²SCAN single point with electric field gradients (9 atoms, 375 k-points): 9 s on 4 vCPUs (AMD EPYC).", "r²SCAN single point (9 atoms, 375 k-points): 9 s on 4 vCPUs (AMD EPYC).", "Together these used 72 vCPU-seconds."]}}